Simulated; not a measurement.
{"material": "I4/mmm In(101) on P6₃/mmc BaNiO₃(10-10)", "family": "metals on semiconductors and insulators", "design": {"substrate": "BaNiO3", "film": "In", "fit": 1}, "method": "One abrupt interface between two stoichiometric slabs in vacuum, at 0 K, with the film strained to the substrate. Indices are on the axes of each space group's standard setting. Each crystal was relaxed beforehand in r²SCAN+rVV10 in VASP. The learned potential PET-MAD ranked its faces and endings, and with D3 chose the arrangement, and but for magnetic metals and some other magnets set the film's thinning and inner displacements and each slab's far face, which DFT holds as they are. r²SCAN+rVV10 in our DFT code (PAW, 480 eV, dipole correction) relaxed up to 6 Å on each side of the interface, and the same atoms of each slab alone, for up to three pairs of endings. The values are those of the pair with the highest work of separation less the cost of its two cuts, which is the potential's less what the bare slabs gain in DFT. Band edges are those of the unstrained bulk crystals in HSE06, plus any spin–orbit shift from r²SCAN in VASP, lined up by the atoms' potentials in each slab's middle, and followed to the interface along any field there.", "check_against_measurements": {"summary": "The barriers were compared with published measurements on 249 pairs, whatever face was measured and with a pair's two barriers related by its measured gap, and were 0.45 eV off for electrons and 0.53 for holes (root mean square), with the largest misses on wide gaps. Their differences between two substrates under one metal beat predicting none, though for electrons only narrowly without the gaps of over 5 eV, but those between two metals on one substrate didn't: they were 0.44 eV off against 0.38, though 70% of those measured at 0.2 eV or more had the right sign. The works were compared with those of 62 pairs, mostly from liquid drops on ceramics or glass and then raised by 28% (the median by which the solid metals' calculated surface energies exceed their liquids' measured surface tensions), and were 0.76 J/m² too high on average, most of all on nitrides, SiC and diamond, and their differences were worse than predicting none (1.04 against 0.54 J/m²). The dipole is unchecked. Where two metals' barriers were calculated to differ by 0.65 eV or more, the measured difference was typically a third of that, so a ranking of metals is the calculation's, and may not hold in real contacts. The 25 electron barriers that were calculated at 0.6 eV or less, with 1.5 eV or more for holes, were 0.5 eV too low on average. About a fifth of the library was added after this comparison: most of its magnets, ordered alloys and semimetals, every crystal of over 24 atoms, and those with Pr, Nd or a noble gas. Eleven electron barriers with those metals, seven of them Cr's, were then 0.77 eV off, or 0.43 without Cr on BN, which was 2.2 eV too low. Three more were stopped unfinished.", "properties": {"electron barrier": {"bar": "missed, with an error in a change of substrate of 0.63 eV, against a bar of 0.40 and 1.31 for predicting no change", "least_change_taken_as_resolved": "0.65 eV"}, "hole barrier": {"bar": "missed, with an error in a change of substrate of 0.80 eV, against a bar of 0.40 and 1.71 for predicting no change", "least_change_taken_as_resolved": "0.8 eV"}}, "failed": {"a barrier's change between two metals on one substrate": "an error of 0.44 eV, against a bar of 0.40 and 0.38 for predicting no change", "work of separation": "an error in a change of 1.04 J/m², against a bar of 0.45 and 0.54 for predicting no change"}}, "warnings": ["Nothing tests how far the two crystals would react in time, or whether this interface could be grown. Other faces, endings or oxygen contents can give very different values."], "caution": "Some of these results are doubtful; see the notes after them.", "substrate": {"formula": "BaNiO3", "space_group": "P6_3/mmc", "face": "(10-10)", "cells_in_the_ending": 1, "outer_planes_before_relaxing": "BaO, O₂ at 0.9 Å, Ni₂ at 1.6 Å, O₂ at 2.3 Å", "on_the_relaxed_bare_face": "each element's outermost atom lies at a depth of 0.0 Å for O, 0.0 Å for Ba and 1.4 Å for Ni", "hse06_gap_eV": 3.2, "r2scan_rvv10_gap_without_spin_orbit_coupling_eV": 1.62, "spin_orbit_coupling_included": true, "bare_ionisation_energy_eV": 5.3, "bare_electron_affinity_eV": 2.1}, "film": {"formula": "In", "space_group": "I4/mmm", "face": "(101)", "cells_in_the_ending": 1, "outer_planes_before_relaxing": "In, In at 2.7 Å", "note": "The lattice lengths are the unstrained crystal's, and the bare levels the strained film's.", "bare_work_function_eV": 3.93}, "fit": "6 cells of In(101) on 2 of BaNiO₃(10-10), with [10-1] along [1-210], in 53.5 Å² and 130 atoms; the film is strained by −2.6% and −4.0% in the plane and +5.2% along its normal", "values": {"electron_barrier_eV": 0.55, "hole_barrier_eV": 2.65, "work_of_separation_J_per_m2": 0.94, "shortest_distance_across_A": 2.12, "interface_dipole_eV": 1.28}, "standard_errors": {}, "definitions": {"electron_barrier_eV": "The substrate's conduction edge less the Fermi level.", "hole_barrier_eV": "The Fermi level less the substrate's valence edge.", "work_of_separation_J_per_m2": "The energy to part the interface into two relaxed slabs, with the film still strained.", "shortest_distance_across_A": "The shortest distance between an atom of the substrate and one of the film.", "interface_dipole_eV": "How far joining raises the film's levels against the substrate's, from where a common vacuum level puts them."}, "search": ["the learned potential PET-MAD, with D3's dispersion, relaxed 32 placings, and has a work of separation of 1.19 J/m² for this one", "BaNiO₃ ends, before relaxing and in one cell of its face, in BaO, O₂ at 0.9 Å, Ni₂ at 1.6 Å, O₂ at 2.3 Å"], "other_endings": [], "bonding": "shortest distance across 2.12 Å (In–O, the film's atom first); contacts within 1.17 times their covalent radii and 0.7 Å of both atoms' shortest: In–O 13.1 per nm² at 2.12–2.37 Å, In–Ba 5.6 per nm² at 3.55–3.65 Å", "structure": {"cell_A": [[0.0, 5.616, 0.0], [-9.527, 0.0, 0.0], [0.0, 0.0, 50.4]], "symbols": "Ba O O O Ni Ni O O O Ba Ba O O O Ni Ni O O O Ba Ba O O O Ni Ni O O O Ba Ba O O O Ni Ni O O O Ba Ba O O O Ni Ni O O O Ba Ba O O O Ni Ni O O O Ba Ba O O O Ni Ni O O O Ba Ba O O O Ni Ni O O O Ba Ba O O O Ni Ni O O O Ba Ba O O O Ni Ni O O O Ba In In In In In In In In In In In In In In In In In In In In In In In In In In In In In In", "substrate_atoms": 100, "positions_from_the_learned_potential_A": [[-1.19, 2.81, 6.94], [-1.19, 0.0, 6.93], [-3.57, 4.34, 7.66], [-3.57, 1.27, 7.66], [-2.39, 0.0, 8.35], [-4.75, 0.0, 8.35], [-1.19, 1.26, 9.08], [-1.19, 4.36, 9.08], [-3.57, 0.0, 9.81], [-3.58, 2.81, 10.05], [-1.19, 5.62, 11.65], [-1.19, 2.81, 11.83], [-3.57, 1.56, 12.55], [-3.57, 4.06, 12.55], [-2.38, 2.81, 13.27], [-4.76, 2.81, 13.27], [-1.19, 4.06, 13.99], [-1.19, 1.56, 13.99], [-3.57, 2.81, 14.71], [-3.57, 0.0, 14.89], [-1.19, 2.81, 16.51], [-1.19, 5.62, 16.69], [-3.57, 4.37, 17.41], [-3.57, 1.25, 17.41], [-2.38, 5.62, 18.13], [-4.76, 5.62, 18.13], [-1.19, 1.25, 18.86], [-1.19, 4.37, 18.86], [-3.57, 5.62, 19.58], [-3.57, 2.81, 19.76], [-1.19, 5.62, 21.38], [-1.19, 2.81, 21.56], [-3.57, 1.56, 22.28], [-3.57, 4.06, 22.28], [-2.38, 2.81, 23.0], [-4.76, 2.81, 23.0], [-1.19, 4.06, 23.72], [-1.19, 1.56, 23.72], [-3.57, 2.81, 24.44], [-3.55, 5.62, 24.6], [-1.18, 2.81, 26.14], [-1.19, 5.61, 26.45], [-3.5, 4.38, 27.23], [-3.5, 1.25, 27.23], [-2.3, 0.0, 27.95], [-4.7, 0.0, 27.95], [-1.07, 1.24, 28.73], [-1.08, 4.36, 28.73], [-3.51, 0.01, 29.49], [-3.54, 2.82, 29.29], [-5.96, 2.81, 6.94], [-5.95, 0.0, 6.93], [-8.33, 4.34, 7.66], [-8.33, 1.27, 7.66], [-7.15, 0.0, 8.35], [-9.52, 0.0, 8.35], [-5.95, 1.26, 9.08], [-5.95, 4.36, 9.08], [-8.33, 0.0, 9.81], [-8.34, 2.81, 10.05], [-5.95, 5.62, 11.65], [-5.95, 2.81, 11.83], [-8.34, 1.56, 12.55], [-8.34, 4.06, 12.55], [-7.15, 2.81, 13.27], [0.0, 2.81, 13.27], [-5.95, 4.06, 13.99], [-5.95, 1.56, 13.99], [-8.34, 2.81, 14.71], [-8.34, 0.0, 14.89], [-5.95, 2.81, 16.51], [-5.95, 5.62, 16.69], [-8.34, 4.37, 17.41], [-8.34, 1.25, 17.41], [-7.15, 5.62, 18.13], [0.0, 5.62, 18.13], [-5.95, 1.25, 18.86], [-5.95, 4.37, 18.86], [-8.34, 5.62, 19.58], [-8.34, 2.81, 19.76], [-5.95, 5.62, 21.38], [-5.95, 2.81, 21.56], [-8.34, 1.56, 22.28], [-8.34, 4.06, 22.28], [-7.15, 2.81, 23.0], [0.0, 2.81, 23.0], [-5.95, 4.06, 23.72], [-5.95, 1.56, 23.72], [-8.34, 2.81, 24.44], [-8.32, 5.61, 24.56], [-5.91, 2.81, 26.13], [-5.8, 5.61, 26.44], [-8.27, 4.37, 27.14], [-8.27, 1.23, 27.14], [-7.08, 5.61, 27.85], [-9.45, 5.61, 27.86], [-5.93, 1.24, 28.73], [-5.93, 4.36, 28.73], [-8.27, 5.6, 29.72], [-8.28, 2.8, 29.21], [-1.9, 3.95, 43.47], [-3.49, 2.99, 40.67], [-3.49, 4.84, 37.87], [-1.86, 3.69, 35.21], [-0.41, 2.73, 32.47], [-3.49, 1.14, 43.47], [-5.08, 0.18, 40.67], [-5.08, 2.03, 37.87], [-3.52, 0.79, 35.11], [-0.72, 5.59, 30.65], [-5.08, 3.95, 43.47], [-6.66, 2.99, 40.67], [-6.66, 4.84, 37.87], [-5.16, 3.69, 35.21], [-3.5, 2.85, 32.82], [-6.66, 1.14, 43.47], [-8.25, 0.18, 40.67], [-8.25, 2.03, 37.87], [-6.71, 0.76, 34.88], [-3.5, 0.02, 31.78], [-8.25, 3.95, 43.47], [-0.31, 2.99, 40.67], [-0.31, 4.84, 37.87], [-8.27, 3.64, 35.08], [-6.59, 2.74, 32.47], [-0.31, 1.14, 43.47], [-1.9, 0.18, 40.67], [-1.9, 2.03, 37.87], [-0.32, 0.76, 34.89], [-6.3, 5.59, 30.64]], "relaxed_positions_A": [[-1.19, 2.81, 6.94], [-1.19, 0.0, 6.93], [-3.57, 4.34, 7.66], [-3.57, 1.27, 7.66], [-2.39, 0.0, 8.35], [-4.75, 0.0, 8.35], [-1.19, 1.26, 9.08], [-1.19, 4.36, 9.08], [-3.57, 0.0, 9.81], [-3.58, 2.81, 10.05], [-1.19, 5.62, 11.65], [-1.19, 2.81, 11.83], [-3.57, 1.56, 12.55], [-3.57, 4.06, 12.55], [-2.38, 2.81, 13.27], [-4.76, 2.81, 13.27], [-1.19, 4.06, 13.99], [-1.19, 1.56, 13.99], [-3.57, 2.81, 14.71], [-3.57, 0.0, 14.89], [-1.19, 2.81, 16.51], [-1.19, 5.62, 16.69], [-3.57, 4.37, 17.41], [-3.57, 1.25, 17.41], [-2.38, 5.62, 18.13], [-4.76, 5.62, 18.13], [-1.19, 1.25, 18.86], [-1.19, 4.37, 18.86], [-3.57, 5.62, 19.58], [-3.57, 2.81, 19.76], [-1.19, 5.62, 21.38], [-1.19, 2.81, 21.56], [-3.57, 1.56, 22.28], [-3.57, 4.06, 22.28], [-2.38, 2.81, 23.0], [-4.76, 2.81, 23.0], [-1.19, 4.06, 23.72], [-1.19, 1.56, 23.72], [-3.57, 2.81, 24.44], [-3.54, 5.62, 24.66], [-1.17, 2.81, 26.19], [-1.27, 5.62, 26.36], [-3.51, 4.38, 27.23], [-3.51, 1.26, 27.23], [-2.31, 0.01, 27.93], [-4.72, 0.01, 27.93], [-1.08, 1.24, 28.69], [-1.09, 4.37, 28.69], [-3.51, 0.01, 29.46], [-3.53, 2.82, 29.31], [-5.96, 2.81, 6.94], [-5.95, 0.0, 6.93], [-8.33, 4.34, 7.66], [-8.33, 1.27, 7.66], [-7.15, 0.0, 8.35], [-9.52, 0.0, 8.35], [-5.95, 1.26, 9.08], [-5.95, 4.36, 9.08], [-8.33, 0.0, 9.81], [-8.34, 2.81, 10.05], [-5.95, 5.62, 11.65], [-5.95, 2.81, 11.83], [-8.34, 1.56, 12.55], [-8.34, 4.06, 12.55], [-7.15, 2.81, 13.27], [0.0, 2.81, 13.27], [-5.95, 4.06, 13.99], [-5.95, 1.56, 13.99], [-8.34, 2.81, 14.71], [-8.34, 0.0, 14.89], [-5.95, 2.81, 16.51], [-5.95, 5.62, 16.69], [-8.34, 4.37, 17.41], [-8.34, 1.25, 17.41], [-7.15, 5.62, 18.13], [0.0, 5.62, 18.13], [-5.95, 1.25, 18.86], [-5.95, 4.37, 18.86], [-8.34, 5.62, 19.58], [-8.34, 2.81, 19.76], [-5.95, 5.62, 21.38], [-5.95, 2.81, 21.56], [-8.34, 1.56, 22.28], [-8.34, 4.06, 22.28], [-7.15, 2.81, 23.0], [0.0, 2.81, 23.0], [-5.95, 4.06, 23.72], [-5.95, 1.56, 23.72], [-8.34, 2.81, 24.44], [-8.32, 5.62, 24.62], [-5.91, 2.81, 26.18], [-5.76, 5.62, 26.36], [-8.28, 4.37, 27.12], [-8.27, 1.24, 27.12], [-7.09, 5.61, 27.82], [-9.46, 5.61, 27.82], [-5.94, 1.24, 28.69], [-5.93, 4.37, 28.69], [-8.28, 5.61, 29.87], [-8.28, 2.8, 29.2], [-1.92, 3.87, 43.6], [-3.51, 2.91, 40.8], [-3.51, 4.76, 38.0], [-1.84, 3.66, 35.3], [-0.45, 2.79, 32.43], [-3.51, 1.06, 43.6], [-5.1, 0.1, 40.8], [-5.1, 1.95, 38.0], [-3.52, 0.73, 35.15], [-0.72, 5.59, 30.66], [-5.1, 3.87, 43.6], [-6.68, 2.91, 40.8], [-6.68, 4.76, 38.0], [-5.19, 3.65, 35.3], [-3.51, 2.87, 32.86], [-6.68, 1.06, 43.6], [-8.27, 0.1, 40.8], [-8.27, 1.95, 38.0], [-6.71, 0.73, 34.73], [-3.51, 0.05, 31.78], [-8.27, 3.87, 43.6], [-0.33, 2.91, 40.8], [-0.33, 4.76, 38.0], [-8.27, 3.64, 35.09], [-6.57, 2.81, 32.42], [-0.33, 1.06, 43.6], [-1.92, 0.1, 40.8], [-1.92, 1.95, 38.0], [-0.32, 0.74, 34.77], [-6.3, 5.59, 30.66]], "largest_force_eV_per_A": 0.061}, "notes_on_the_results": {"known_limit": "Against measurements of liquid metals on crystals with a gap, this method's works of separation did worse than predicting no change. They are those of ideal, clean faces, and can be many times the measured ones, above all on diamond, SiC and nitrides. ", "warnings": ["The joined cell has rearranged, moving an atom of In in In by 2.6 Å, and another search could end elsewhere.", "The crystals have begun to react or mix, and the values include that. These atoms have lost at least half of their shortest bonds to their own crystal, and are bonded to the other: 2 In of In (from In to O).", "The calculated cell of In differs in shape from its measured one by over 5%, so the fit and the strains may not be the real crystal's."]}, "run_times": ["structure search with the learned potential PET-MAD and D3 (130 atoms): 263 s on 16 vCPUs (AMD EPYC).", "r²SCAN+rVV10 potentials and edges of a bulk crystal in our DFT code (10 atoms): 5 s on 16 vCPUs (AMD EPYC).", "HSE06 band edges of a bulk crystal in our DFT code (10 atoms): 9 s on 16 vCPUs (AMD EPYC).", "r²SCAN+rVV10 relaxation of a slab in our DFT code, 3 runs (30 to 130 atoms): 51 to 1,192 s each on 16 vCPUs (AMD EPYC, Intel Xeon).", "r²SCAN+rVV10 single point of a slab in our DFT code, 3 runs (30 to 130 atoms): 19 to 480 s each on 16 vCPUs (AMD EPYC)."]}